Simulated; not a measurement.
{"formula": "Hf5VSi4", "space_group": "P4/m", "property": "plasma frequency and Fermi velocity", "method": {"name": "r²SCAN", "program": "The DFT code and BoltzTraP2 26.3.1", "known_error": "In our tests on 28 metals, its plasma frequencies missed the measured ones by 13% in the median and were mostly too high, most of all in the magnets Fe and FeSn, at 1.7 and 2.6 times the measured."}, "notes": ["BoltzTraP2 interpolated the bands from 694 irreducible k-points. The sums over the Fermi surface are at 300 K, without spin–orbit coupling. The plasma frequency is Drude's, unscreened. All electrons are taken to have one mean free path λ, which isn't calculated. Correlations that make electrons heavier are left out.", "These are the figures of the magnetic order that is given, and can change much with that order.", "The remaining notes are on the crystal's structure and ground state.", "r²SCAN can give a metal moments that are too large, or that the real one lacks, and can choose the wrong order."], "structure": {"cell": {"a": 6.828, "c": 3.704}, "sites": [["Hf", "1a", 0, 0, 0], ["Hf", "4k", 0.1783, 0.3305, 0.5], ["V", "1c", 0.5, 0.5, 0], ["Si", "4j", 0.1282, 0.6232, 0]], "relaxed_in": "r²SCAN", "starting_structure": "a calculated one, made by putting other elements into a structure from the Materials Project or the Crystallography Open Database and relaxing it with the learned potential PET-OMat"}, "values": {"plasma_frequency_eV": 2.17, "rms_fermi_velocity_1e5_m_per_s": 2.84, "resistivity_times_mean_free_path_1e-16_ohm_m2": 31.9, "lowest_plasma_frequency_eV": 2.05, "highest_plasma_frequency_eV": 2.23, "resistivity_times_mean_free_path_along_best_axis_1e-16_ohm_m2": 31.2, "resistivity_times_mean_free_path_along_worst_axis_1e-16_ohm_m2": 33.6}, "ground_state": {"method": "r²SCAN", "program": "dft", "energy_above_hull_meV_per_atom": 30, "magnetic_order": "antiferromagnetic"}, "notes_on_the_results": {"notes": ["The plasma frequency is 2.23 eV in the ab plane and 2.05 along c, with a root mean square of 2.17. On their own k-mesh, these sums have 0.39 states per eV and atom at the Fermi level.", "The resistivity times λ is 31.2 × 10⁻¹⁶ Ω m² in the ab plane and 33.6 along c, with a harmonic mean of 31.9."]}, "run_times": {"this_property": ["r²SCAN single point with band energies, 8 runs (20 atoms, 256 k-points, spin-polarised): from 52 s (bands at 42 k-points) to 2.8 min (bands at 320 k-points) on 16 vCPUs (AMD EPYC), summing to 17 min.", "BoltzTraP2, band interpolation and Boltzmann transport, 4 runs (20 atoms, 18 bands): from 4 s (42 irreducible k-points) to 7 s (694 irreducible k-points) on 4 vCPUs (AMD EPYC), summing to 19 s.", "Together these used 4.5 vCPU-hours."]}}